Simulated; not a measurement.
{"formula": "U2N2Se", "space_group": "P-3m1", "property": "surface energy and work function", "of": {"face": "(0 1 -1 1)", "termination": "N, with U at 0.77 Å beneath it as cut"}, "method": {"name": "r²SCAN on a slab", "program": "dft", "known_error": "In our r²SCAN tests on four faces of Fe and Ni, work functions were 0.25 to 1.0 eV too low, and Fe's mean surface energy matched measurement; other magnets' are untested."}, "notes": ["The slab was started in the crystal's magnetic order, and no other was tried at the face.", "Its f electrons can settle in other orbitals than the crystal's, which isn't checked directly. In our tests that moved a metal's surface energy by about 0.1 J/m², and made an oxide's far too high.", "The surface stress is rough: in our test on one face of a metal, it went from 0.8 to 1.9 N/m with the mesh and the thickness.", "The moments are sizes, for each element's outermost atoms, however deep those lie. Each is within a sphere whose radius is about 0.4 of its atom's shortest bond, so a change in that bond at the face changes the value by that alone.", "The cut breaks 6.7 U–N (2.28 Å) and 6.7 U–Se (3.04 Å) bonds per nm², for the two new faces together.", "The slab is bare and stoichiometric. A learned potential (PET-OMat) chose its cut and starting positions, from which r²SCAN relaxed it. A reconstruction may have been missed, and no other thickness was tried.", "The values leave out spin–orbit coupling.", "The remaining notes are on the crystal's structure and ground state.", "A partly filled 5f shell has several states in r²SCAN, and a calculation can end in one that is up to 0.1 eV per atom above the lowest, with another gap and another ranking of the magnetic orders. In our tests, r²SCAN's volumes for metals with moments on uranium ran from 4% too small to 7% too large. In our tests against measurement, r²SCAN bound U₂N₃ too strongly, by 0.12 to 0.15 eV per atom, though it had UN's formation energy right.", "DFT can miss strong correlation in the 5f bands of uranium, so the real states at the Fermi level may be quite different.", "r²SCAN can give a metal moments that are too large, or that the real one lacks, and can choose the wrong order."], "caution": "The crystal's structure or ground state is in some doubt; see the notes after the results.", "values": {"surface_energy_J_per_m2": 0.83, "work_function_eV": 3.65, "tensile_surface_stress_averaged_over_directions_N_per_m": 1.4, "outer_atoms_move_out_from_slab_middle_A": {"N": -0.17}, "moment_within_spheres_of_topmost_atoms_μB": {"U": 1.53}, "their_moment_within_spheres_in_the_crystal_μB": {"U": 1.55}}, "structure": {"cell": {"a": 3.841, "c": 7.009}, "sites": [["U", "2d", "1/3", "2/3", 0.2975], ["N", "2d", "1/3", "2/3", 0.6263], ["Se", "1a", 0, 0, 0]], "relaxed_in": "r²SCAN", "starting_structure": "a calculated one from the Materials Project", "slab": {"atoms": 40, "thickness_A": 12.0, "surface_cell": {"a": 3.84, "b": 15.52, "gamma": 90.0}}}, "ground_state": {"method": "r²SCAN", "program": "dft", "energy_above_hull_meV_per_atom": 0, "magnetic_order": "antiferromagnetic"}, "notes_on_the_results": {"notes": ["The remaining notes are on the crystal's structure and ground state.", "Learned potentials relaxed some other structures of this formula and put them higher, and DFT didn't calculate them, so one may still be lower.", "The ground state's moments on uranium are the spins alone, without the orbital moments that spin–orbit coupling brings. The real moments on uranium, and their order, may be quite different, and in many such metals they vanish."]}, "run_times": {"this_property": ["The learned potential PET-OMat, first guess at the structure, which DFT may not use (10 atoms): 6 s on 4 vCPUs (Intel Xeon).", "The learned potential PET-OMat, screening and relaxations of candidate slabs, 3 runs (at most 96 atoms): from 18 s (1 face) to 78 s (13 faces) on 16 vCPUs, summing to 2.1 min.", "r²SCAN relaxation in a fixed cell, 5 runs (spin-polarised, cell with vacuum): from 31 s (10 atoms, 100 k-points, 5 steps) to 9.4 min (40 atoms, 30 k-points, 7 steps) on 16 vCPUs (Intel Xeon), summing to 22 min.", "r²SCAN single point, 9 runs (spin-polarised): from 25 s (10 atoms, 1,125 k-points) to 7.5 min (40 atoms, 60 k-points, cell with vacuum) on 16 vCPUs (Intel Xeon), summing to 32 min.", "Together these used 15 vCPU-hours.", "These runs were for 5 cuts of its faces together."]}}